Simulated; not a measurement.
{"formula": "ZnBeTe2", "space_group": "Pmn2_1", "property": "Bader charges", "method": {"name": "r²SCAN+rVV10, with Bader's analysis of the density", "program": "our DFT code", "known_error": "In our tests on over 100 crystals, our DFT code's and VASP's mean charges of an element differed by 0.01 e in the median, and by about 0.3 e at most, in perchlorates, where our DFT code's match a calculation with all the electrons."}, "notes": ["Sites are numbered by element in the order of the structure's list, and are given only where an element's atoms differ by 0.05 e or more.", "A Bader charge is not an oxidation state: in a salt it's usually smaller, and in an alloy it also counts how the atoms share the space.", "Our own script averages the atoms' charges, and gives any maximum of the density on a bond between two like atoms of a non-metal or metalloid to those atoms.", "The values leave out spin–orbit coupling.", "The remaining notes are on the crystal's structure and ground state.", "The gap in r²SCAN+rVV10 is typically 20 to 30% too narrow, by our tests.", "With spin–orbit coupling a gap in r²SCAN+rVV10 is usually too narrow, so it needn't be nearer the real one than the gap without."], "values": {"mean_charges_e": {"Zn": 0.58, "Be": 1.55, "Te": -1.06}, "charges_of_unlike_sites_e": {"Te1": -0.84, "Te2": -1.29}, "mean_basin_volumes_Å3": {"Zn": 16.2, "Be": 3.2, "Te": 40.7}}, "structure": {"cell": {"a": 4.121, "b": 7.19, "c": 6.796}, "sites": [["Zn", "2a", 0, 0.0901, 0], ["Be", "2a", 0, 0.4222, 0.4972], ["Te", "2a", 0, 0.1013, 0.3837], ["Te", "2a", 0, 0.4316, 0.8623]], "relaxed_in": "r²SCAN+rVV10", "starting_structure": "a calculated one from the Alexandria database"}, "ground_state": {"method": "r²SCAN+rVV10", "program": "our DFT code", "energy_above_hull_meV_per_atom": 24, "magnetic_order": "none"}, "run_times": {"this_property": ["Our DFT code, r²SCAN+rVV10 single point with Bader charges (8 atoms, 180 k-points): 25 s on 4 vCPUs (AMD EPYC)."]}}